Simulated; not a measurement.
{"molecule": "B(OMe)2", "what": "The cross section and rate for the ionisation of dimethoxoboron by electrons, with its polarisability, in the gas", "formula": "C2H6BO2", "ligands": {"OMe": "methoxo"}, "about": "Each species is calculated as one molecule in vacuum, in its lowest form found. Molecules are chosen to fill series, and some have never been made.", "series": ["The ions of M(OMe)2, in the gas", "The ions of B(OMe)X, in the gas", "The ions of BX2, in the gas", "The ions of BH₂₋ₙ(OMe)ₙ, in the gas", "The ions of BMe₂₋ₙ(OMe)ₙ, in the gas", "The ions of BCl₂₋ₙ(OMe)ₙ, in the gas", "The ions of B(OMe)ₙ, in the gas"], "method": {"structure": "The lowest form found of the neutral, a doublet, from starts that the learned potential OrbMol-v2 proposed. It was relaxed in ωB97X-D3(BJ), in PySCF.", "cross_section": "The binary-encounter-Bethe (BEB) model of Kim and Rudd (Phys. Rev. A 50, 3954), a formula with no fitted constant, on the binding and kinetic energies of Hartree–Fock orbitals from PySCF 2.15.1. Those are in def2-TZVP. The level with the largest share (100%) of the orbital that ωB97X-D3(BJ)'s ion lacks is moved to ωB97M-V's vertical ionisation energy, as is any that lies above that, and the others keep Hartree–Fock's energies, which are often too deep. The rates depend strongly on those levels, so they're rougher than the peak. It's the total over all the ions that a collision gives, but leaves out excitation followed by autoionisation. Orbitals of like energies are listed together.", "on_G₀W₀'s_levels": "The same sum, on ωB97X-D3(BJ)'s orbitals in that basis, with their binding energies from PySCF's G₀W₀ (density-fitted, by analytic continuation), and with no level moved. Each estimates a band of the photoelectron spectrum, without spin–orbit coupling, though beyond about 20 eV a real band often breaks up into satellites. Levels that DFT puts deeper than 40 eV only keep DFT's energies, and are marked so. A level's make-up is Löwdin's, in the free atoms' orbitals. Each spin has levels of its own, which only roughly stand for the ion's multiplets.", "dipole_and_polarisability": "ωB97M-V without its VV10 term, in PySCF, with all electrons in x2c-TZVPPall and diffuse functions. The polarisability is the electronic part alone, from the dipole in small static fields."}, "checks_against_measurements": ["On 13 measured peak cross sections of main-group molecules (etchants, CO2 and halides of Si, Ga, Ge and Sn), BEB on Hartree–Fock's levels is off by a mean of 1.54 Å² (20.6%), and it misses the limits that were set beforehand (20% in values, 50% in their differences, and 85% of those with the right sign). Its mean signed error is -9.8%, and its largest is 3.71 Å². Its differences between related molecules are 38% off, and 10 of the 11 that are clearly not zero have the right sign. On those 13, BEB on G₀W₀'s levels is off by 22.7%, and misses the limits too. On 7 more (alcohols, oxides of nitrogen and C2H2), which are too few to judge, the two are off by 12.5% and 20.6%, or 16.1% and 19.5% with a rough value for SiMe4.", "The rates, and the cross sections away from the peak, aren't checked.", "On 240 measured photoelectron bands up to 20 eV, of 50 small closed-shell molecules with no metal (matched in order), G₀W₀ is off by a mean of 0.24 eV (1.6%) and at most 1.0 eV, which passes the limit of 3% that was set beforehand. On 58 measured first bands of closed shells, many with heavy atoms, G₀W₀ is off by a mean of 0.15 eV (1.3%) and at most 0.5 eV, which passes the limit of 3% that was set beforehand. Radicals' aren't checked.", "On 16 measured polarisabilities (of hydrides, halides, three metallocenes and OsO4), ωB97M-V is off by a mean of 0.31 Å³ (3.6%), which passes the limit of 6% that was set beforehand, as do its trends. It had no case like this one, so this counts as unchecked."], "vertical_ionisation_energy_eV": {"ωB97M-V": 7.75, "PBE0-D3(BJ)": 7.97, "r²SCAN-D4": 7.97, "B2GP-PLYP-D3(BJ)": 7.82, "CCSD(T)": 7.83}, "Hartree–Fock_orbitals_[binding_eV,kinetic_eV,electrons]": [[9.1, 35.0, 1, "moved to the ionisation energy"], [12.2, 55.6, 2], [13.6, 42.7, 2], [13.6, 48.6, 3], [14.2, 40.2, 1], [16.2, 48.2, 2], [17.0, 34.6, 2], [17.5, 38.0, 3], [17.7, 40.7, 1], [18.5, 46.6, 2], [19.5, 48.4, 1], [19.9, 48.5, 1], [25.2, 43.1, 2], [26.1, 42.4, 2], [37.2, 71.1, 3], [37.8, 70.2, 1], [208.0, 296.7, 2], [307.0, 436.0, 4], [559.6, 794.3, 4]], "BEB_cross_section_Å²": {"8 eV": 0.0272, "10 eV": 0.262, "12 eV": 0.475, "15 eV": 1.09, "20 eV": 2.81, "30 eV": 6.01, "50 eV": 9.01, "70 eV": 9.9, "100 eV": 9.93, "200 eV": 8.22, "500 eV": 4.98, "1000 eV": 3.06}, "its_peak": {"eV": 84, "Å²": 10.0}, "BEB_rate_coefficient_for_Maxwellian_electrons_m³_per_s": {"kT = 2 eV": {"value": 3e-16, "with_the_methods'_highest_and_lowest_ionisation_energies": [2.7e-16, 3e-16]}, "kT = 3 eV": {"value": 1.9e-15, "with_the_methods'_highest_and_lowest_ionisation_energies": [1.8e-15, 1.9e-15]}, "kT = 5 eV": {"value": 1.1e-14, "with_the_methods'_highest_and_lowest_ionisation_energies": [1.1e-14, 1.1e-14]}, "kT = 10 eV": {"value": 6.1e-14, "with_the_methods'_highest_and_lowest_ionisation_energies": [6e-14, 6.1e-14]}}, "on_G₀W₀'s_levels": {"G₀W₀_levels_[binding_eV,kinetic_eV,electrons,make-up]": [[8.1, 35.5, 1, "35% B 2s, 34% B 2p"], [11.1, 59.3, 2, "75% O 2p"], [12.5, 54.0, 2, "56% O 2p"], [12.7, 44.2, 2, "44% O 2p, 21% H 1s"], [12.7, 49.6, 1, "47% O 2p, 21% H 1s"], [13.2, 44.8, 1, "34% O 2p, 26% C 2p"], [15.2, 46.9, 1, "39% C 2p, 38% O 2p"], [15.3, 47.7, 1, "40% O 2p, 38% C 2p"], [16.0, 34.1, 3, "46% C 2p, 26% O 2p"], [16.2, 36.5, 2, "38% C 2p, 34% O 2p"], [16.4, 38.6, 1, "37% O 2p, 34% C 2p"], [17.1, 46.3, 2, "48% O 2p, 30% C 2p"], [18.2, 48.5, 2, "43% O 2p, 24% C 2p"], [22.8, 45.2, 2, "40% C 2s, 34% H 1s"], [23.5, 44.3, 2, "37% C 2s, 26% O 2p"], [31.6, 72.1, 2, "64% O 2s"], [32.3, 70.6, 2, "64% O 2s"], [187.5, 296.2, 2, "99% B 1s", "DFT's"], [280.9, 435.6, 4, "99% C 1s", "DFT's"], [523.3, 793.8, 4, "100% O 1s", "DFT's"]], "BEB_cross_section_Å²": {"10 eV": 0.203, "12 eV": 0.462, "15 eV": 1.32, "20 eV": 3.47, "30 eV": 7.02, "50 eV": 10.2, "70 eV": 11.1, "100 eV": 11.1, "200 eV": 9.06, "500 eV": 5.46, "1000 eV": 3.34}, "its_peak": {"eV": 82, "Å²": 11.2}, "BEB_rate_coefficient_for_Maxwellian_electrons_m³_per_s": {"kT = 2 eV": 3e-16, "kT = 3 eV": 2.1e-15, "kT = 5 eV": 1.3e-14, "kT = 10 eV": 7.1e-14}, "agreement": "Its first level, at 8.07 eV, is 4% above ωB97M-V's vertical ionisation energy. Its peak is 12% above that on Hartree–Fock's levels, and its rate at kT = 3 eV is 10% above theirs."}, "in_ωB97M-V": {"dipole_moment_D": 1.17, "mean_polarisability_Å³": 8.12}, "atoms_in_ωB97X-D3(BJ)_Å": "B 0.000 0.000 0.000; C -1.651 -0.506 1.709; O -1.283 -0.135 0.387; H -2.267 0.288 2.136; H -0.771 -0.662 2.337; H -2.235 -1.427 1.664; C 1.652 0.521 -1.705; O 0.311 0.357 -1.261; H 2.364 0.312 -0.904; H 1.783 1.549 -2.050; H 1.830 -0.161 -2.538", "run_times": ["ωB97X-D3(BJ) relaxations of a neutral species, with its vibrations, and its single points in four functionals and with spin–orbit coupling, and its ions at that structure, its Hartree–Fock orbitals and its dipole in small fields, in PySCF (11 atoms): 480 s on 4 vCPUs (AMD EPYC).", "ωB97X-D3(BJ) single points of a neutral and its cation, with the neutral's Hartree–Fock orbitals and G0W0 levels, in PySCF (11 atoms): 47 s on 4 vCPUs (AMD EPYC)."]}